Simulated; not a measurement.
{"material": "amorphous SiO₂/largely crystalline HfO₂ with an oxide layer of 75% Ac and 25% Sr", "family": "dipole layers between amorphous silica and largely crystalline hafnia", "design": {"dopant": "Ac", "codopant": "Sr", "share": 25}, "added_cations_1e14_per_cm2": {"Ac": 5.44, "Sr": 1.81}, "method": "Learned potentials made this structure. NEP89 quenched the two films, and PET-MAD relaxed them, and then, with every mass set to 25 u, melted the middle of the stack at 5000 K, held it at 3200 K for 4.5 ps, cooled it to 1400 K in 9 ps and then to 100 K, and relaxed it. r²SCAN at 500 eV (PAW, Γ point, dipole correction) then relaxed it for up to 12 steps, towards 0.12 eV/Å. Atoms tagged 0 stayed where the potentials put them, and those tagged 2 moved as one body. The undoped stacks' and crystalline oxides' values were calculated beforehand in the DFT code, with the same PAW files. A threshold shift is the vacuum step of a blank, which is the same stack with a layer of HfO₂, less this stack's.", "check_against_measurements": "This method missed its check: for six elements, differences between mean shifts were 0.32 V off, where 0.25 was allowed and predicting no change gives 0.44. That supports a large change's direction, and not its size. The other quantities are unchecked. No measured shift was compared for Ac. Measured with Sr alone, in other stacks: the most negative of five caps of unknown dose (Kirsch et al., Applied Physics Letters, 2008), whose shifts were 0.25 to 0.6 V in size (Sivasubramani et al., VLSI Symposium 2007).", "limits": "There is no silicon channel, gate metal or fixed charge, and the layer was put at the interface by hand. The potentials have no explicit long-range electrostatics. PET-MAD's energies favour large dipoles more than r²SCAN's do, so it probably exaggerates differences between layers. The slab's free faces can set its gap. The melt's height is fixed by an assumed volume for each oxide, which the added thickness mostly repeats.", "note": "This is one small glass. Its step scatters from glass to glass by 0.6 to 1.2 V, depending on the layer, so only the mean of many is a prediction. A state's shares are as the DFT code divides it among the atoms, and another division would give other shares.", "zero_of_the_shifts": "The blank only adds HfO₂ to HfO₂, which should shift nothing, yet its vacuum step lies 0.26 ± 0.05 V from that of the stack with no layer, for an unknown cause. So the zero of these shifts is unsure by about that much, and those from the blank were mostly more negative than the measured ones.", "threshold_shift_of_all_cells_V": {"mean": -0.721, "standard_error": 0.079, "cells": 128, "mean_from_the_stack_with_no_layer": -0.456}, "r2SCAN": {"vacuum_step_hafnia_less_silica_eV": -1.236, "slab_gap_eV": 4.198, "highest_filled_state_shares": {"O": 0.94, "Si": 0.04, "Hf": 0.0, "Sr": 0.01, "Ac": 0.0}, "lowest_empty_state_shares": {"O": 0.4, "Si": 0.0, "Hf": 0.59, "Sr": 0.0, "Ac": 0.0}, "threshold_shift_V": -0.454, "largest_force_left_eV_per_angstrom": 0.298, "dopants": {"Ac": {"effective_coordination_number": 5.35, "oxygen_bond_angstrom": 2.515, "share_of_its_oxygens_on_Si": 0.52, "share_of_its_oxygens_on_Hf": 0.52}, "Sr": {"effective_coordination_number": 5.15, "oxygen_bond_angstrom": 2.536, "share_of_its_oxygens_on_Si": 0.55, "share_of_its_oxygens_on_Hf": 0.36}}, "Si_O_Si_bridges": 41, "oxygens_on_one_Si": 14, "O_O_bonds": 0}, "structure_from_the_learned_potentials": {"cell_angstrom": [10.5, 10.5, 30.0], "elements": "O O O O O O O O O Si O O Si Si O Si Si Si O O O O O O O Si O O O O O Si O O O O O O O O O O Si Si Si O Si O O O Si O O O Si Si O O Si Si Si O Si O Si Si O O Si O Si Si O Hf O O O O O O O Hf Hf O O O Hf Hf O Hf O O O Hf Hf O Hf O O O Hf O O O O O O Hf O O O O Hf O O Hf O Hf Hf O O O O Hf O Hf O O O O O Hf O Hf Hf O Hf Hf O Hf O Hf O O Sr Sr O Ac O O O Ac Ac O Ac O Ac Ac O O O O O", "tags": "1001000100101011101011011101100011011110001100100000001011101111101100002221211212211121211222111111121212112122211111221221121112222212212221221111111111111111111", "positions_angstrom": [[2.686, 2.866, 10.264], [7.977, 2.748, 7.121], [0.426, 9.484, 7.703], [3.457, 3.271, 16.188], [2.584, 2.646, 5.993], [4.185, 0.449, 6.454], [9.515, 9.741, 5.516], [1.562, 5.693, 10.083], [2.039, 4.202, 8.02], [7.746, 1.691, 8.316], [8.484, 0.328, 11.834], [6.371, 1.012, 7.859], [2.818, 1.32, 9.696], [0.568, 9.525, 6.077], [3.335, 2.181, 12.651], [5.347, 5.184, 9.986], [2.313, 6.098, 13.19], [9.56, 9.828, 8.491], [6.203, 1.357, 12.314], [1.297, 8.131, 5.579], [8.595, 5.958, 10.428], [4.373, 0.815, 9.79], [8.597, 4.931, 5.879], [7.878, 8.231, 11.916], [7.604, 2.101, 9.93], [3.441, 3.45, 11.614], [0.085, 3.268, 6.491], [2.66, 5.925, 14.742], [5.902, 6.402, 10.988], [8.351, 9.051, 7.735], [9.152, 0.88, 8.321], [5.559, 10.349, 7.112], [10.494, 3.343, 13.597], [7.284, 6.176, 13.443], [2.138, 6.81, 7.755], [2.116, 0.49, 10.952], [9.445, 9.295, 10.016], [8.35, 2.934, 12.347], [2.643, 4.67, 12.392], [9.245, 4.48, 8.463], [2.243, 1.184, 8.146], [7.773, 6.522, 7.83], [6.718, 7.066, 12.259], [4.746, 3.757, 17.006], [9.147, 3.828, 6.955], [1.614, 5.299, 5.696], [8.973, 2.864, 13.897], [8.038, 7.598, 5.494], [1.598, 0.23, 5.744], [6.657, 4.666, 9.09], [1.607, 3.85, 6.501], [4.051, 5.562, 9.013], [10.165, 6.702, 6.859], [6.602, 9.758, 5.973], [7.52, 1.732, 11.544], [1.216, 6.734, 6.42], [3.71, 10.012, 12.959], [3.038, 7.44, 12.586], [5.156, 9.88, 9.831], [2.69, 1.112, 6.576], [4.134, 8.58, 12.295], [0.714, 6.396, 13.044], [8.136, 9.501, 10.946], [4.312, 8.834, 10.722], [2.602, 0.704, 12.532], [8.066, 5.465, 9.011], [4.849, 4.033, 11.063], [6.723, 9.87, 10.254], [8.619, 6.443, 6.458], [5.19, 9.317, 8.344], [2.451, 5.576, 8.768], [8.099, 9.102, 6.124], [5.507, 3.938, 22.689], [4.037, 7.439, 24.076], [2.742, 2.192, 24.451], [4.405, 7.324, 18.792], [5.184, 9.188, 24.502], [6.906, 3.915, 18.966], [0.463, 2.109, 16.968], [8.037, 3.94, 22.499], [8.637, 1.422, 14.611], [6.624, 5.688, 22.98], [1.373, 2.192, 22.976], [4.388, 0.59, 18.786], [9.639, 7.606, 18.741], [1.807, 9.134, 15.958], [1.374, 9.19, 22.974], [0.284, 5.754, 18.843], [10.435, 2.188, 24.503], [3.061, 0.455, 20.402], [6.97, 0.548, 18.759], [2.743, 9.193, 24.449], [2.741, 5.695, 24.45], [4.037, 0.438, 24.079], [8.345, 3.919, 20.387], [1.599, 4.02, 18.809], [2.934, 3.969, 20.376], [1.652, 2.181, 20.754], [1.644, 5.709, 20.785], [6.919, 2.132, 20.859], [5.507, 9.171, 18.855], [2.787, 7.44, 22.492], [4.163, 2.248, 20.658], [5.182, 5.688, 24.502], [9.431, 2.153, 20.535], [7.992, 5.691, 24.456], [5.796, 2.488, 17.042], [5.652, 2.16, 19.267], [0.257, 3.941, 22.69], [4.141, 9.186, 20.409], [0.258, 7.441, 22.689], [10.436, 9.19, 24.502], [9.288, 7.44, 24.082], [1.682, 7.441, 18.78], [9.533, 3.75, 18.624], [5.678, 5.698, 19.139], [9.451, 9.199, 20.685], [0.345, 9.188, 19.232], [4.036, 3.938, 24.08], [8.038, 0.44, 22.497], [6.898, 9.183, 20.69], [7.994, 2.192, 24.457], [8.039, 7.439, 22.498], [0.426, 2.196, 19.047], [6.902, 7.377, 18.702], [6.625, 2.19, 22.982], [4.341, 3.838, 18.658], [4.188, 5.602, 20.546], [1.761, 0.36, 18.789], [2.787, 0.441, 22.493], [5.509, 0.44, 22.69], [9.29, 0.439, 24.08], [0.259, 0.44, 22.686], [1.372, 5.692, 22.976], [3.006, 7.377, 20.364], [5.184, 2.189, 24.506], [6.625, 9.19, 22.979], [8.278, 0.4, 20.379], [5.511, 7.439, 22.689], [9.287, 3.94, 24.083], [7.993, 9.193, 24.455], [8.235, 7.481, 20.315], [2.785, 3.94, 22.495], [10.434, 5.69, 24.504], [6.944, 10.192, 13.895], [3.356, 7.315, 16.616], [8.486, 3.9, 15.11], [1.169, 4.0, 15.616], [8.785, 8.402, 15.018], [6.903, 5.756, 20.804], [10.469, 5.706, 16.84], [0.391, 8.878, 14.163], [3.038, 0.507, 16.601], [1.641, 9.175, 20.815], [8.07, 6.319, 15.722], [9.676, 0.38, 18.735], [8.357, 2.121, 16.954], [10.376, 4.792, 11.325], [5.431, 5.249, 16.905], [1.439, 0.505, 13.601], [4.83, 9.301, 16.945], [5.567, 8.133, 12.943], [9.397, 5.682, 20.363]]}, "structure_after_r2SCAN": {"cell_angstrom": [10.5, 10.5, 30.0], "elements": "O O O O O O O O O Si O O Si Si O Si Si Si O O O O O O O Si O O O O O Si O O O O O O O O O O Si Si Si O Si O O O Si O O O Si Si O O Si Si Si O Si O Si Si O O Si O Si Si O Hf O O O O O O O Hf Hf O O O Hf Hf O Hf O O O Hf Hf O Hf O O O Hf O O O O O O Hf O O O O Hf O O Hf O Hf Hf O O O O Hf O Hf O O O O O Hf O Hf Hf O Hf Hf O Hf O Hf O O Sr Sr O Ac O O O Ac Ac O Ac O Ac Ac O O O O O", "tags": "1001000100101011101011011101100011011110001100100000001011101111101100002221211212211121211222111111121212112122211111221221121112222212212221221111111111111111111", "positions_angstrom": [[2.67, 2.857, 10.227], [7.977, 2.748, 7.121], [0.426, 9.484, 7.703], [3.64, 3.242, 15.566], [2.584, 2.646, 5.993], [4.185, 0.449, 6.454], [9.515, 9.741, 5.516], [1.599, 5.752, 10.081], [2.039, 4.202, 8.02], [7.746, 1.691, 8.316], [8.589, 0.326, 11.682], [6.371, 1.012, 7.859], [2.846, 1.318, 9.68], [0.568, 9.525, 6.077], [3.443, 2.165, 12.571], [5.346, 5.176, 9.957], [2.292, 6.164, 12.96], [9.56, 9.828, 8.491], [6.238, 1.167, 12.288], [1.297, 8.131, 5.579], [8.562, 5.989, 10.414], [4.41, 0.854, 9.761], [8.597, 4.931, 5.879], [7.825, 8.244, 11.874], [7.546, 2.094, 9.894], [3.458, 3.448, 11.549], [0.085, 3.268, 6.491], [2.805, 6.005, 14.458], [5.864, 6.419, 10.913], [8.351, 9.051, 7.735], [9.152, 0.88, 8.321], [5.559, 10.349, 7.112], [10.726, 3.008, 13.055], [7.342, 6.068, 13.278], [2.138, 6.81, 7.755], [2.171, 0.463, 10.944], [9.471, 9.211, 9.978], [8.332, 2.871, 12.211], [2.638, 4.662, 12.283], [9.245, 4.48, 8.463], [2.243, 1.184, 8.146], [7.773, 6.522, 7.83], [6.73, 7.011, 12.177], [4.964, 3.687, 16.34], [9.147, 3.828, 6.955], [1.614, 5.299, 5.696], [9.24, 2.622, 13.556], [8.038, 7.598, 5.494], [1.598, 0.23, 5.744], [6.657, 4.666, 9.09], [1.607, 3.85, 6.501], [4.051, 5.562, 9.013], [10.165, 6.702, 6.859], [6.602, 9.758, 5.973], [7.513, 1.632, 11.492], [1.216, 6.734, 6.42], [3.845, 9.997, 12.925], [2.946, 7.52, 12.334], [5.214, 9.931, 9.806], [2.69, 1.112, 6.576], [4.168, 8.552, 12.209], [0.681, 6.33, 12.947], [8.157, 9.479, 10.898], [4.388, 8.87, 10.67], [2.732, 0.687, 12.487], [8.066, 5.465, 9.011], [4.875, 4.004, 11.015], [6.79, 9.896, 10.152], [8.619, 6.443, 6.458], [5.19, 9.317, 8.344], [2.451, 5.576, 8.768], [8.099, 9.102, 6.124], [5.711, 3.861, 21.984], [4.241, 7.362, 23.371], [2.946, 2.114, 23.746], [4.664, 7.293, 18.113], [5.388, 9.111, 23.797], [7.146, 3.821, 18.258], [0.853, 2.008, 16.381], [8.241, 3.863, 21.794], [8.974, 1.148, 14.247], [6.828, 5.611, 22.275], [1.577, 2.114, 22.272], [4.584, 0.503, 18.097], [9.874, 7.506, 18.049], [1.298, 9.227, 16.184], [1.578, 9.113, 22.269], [0.5, 5.671, 18.238], [10.639, 2.111, 23.798], [3.285, 0.366, 19.732], [7.156, 0.426, 18.097], [2.947, 9.116, 23.744], [2.945, 5.617, 23.745], [4.241, 0.361, 23.374], [8.542, 3.852, 19.707], [1.843, 3.953, 18.134], [3.156, 3.91, 19.687], [1.858, 2.162, 20.128], [1.852, 5.625, 20.127], [7.107, 2.063, 20.166], [5.743, 9.168, 18.134], [2.991, 7.363, 21.787], [4.364, 2.178, 19.977], [5.386, 5.61, 23.797], [9.619, 2.066, 19.884], [8.196, 5.614, 23.751], [5.969, 2.384, 16.381], [5.835, 2.075, 18.589], [0.461, 3.864, 21.985], [4.376, 9.126, 19.725], [0.462, 7.364, 21.984], [10.64, 9.113, 23.797], [9.492, 7.363, 23.377], [1.95, 7.284, 18.111], [9.791, 3.71, 18.02], [5.878, 5.627, 18.459], [9.678, 9.13, 19.884], [0.637, 9.11, 18.281], [4.24, 3.86, 23.375], [8.241, 0.363, 21.792], [7.107, 9.081, 19.99], [8.198, 2.115, 23.752], [8.243, 7.362, 21.793], [0.659, 2.141, 18.443], [7.182, 7.218, 17.959], [6.829, 2.113, 22.277], [4.572, 3.776, 18.001], [4.391, 5.549, 19.862], [1.966, 0.417, 18.219], [2.991, 0.363, 21.788], [5.713, 0.363, 21.985], [9.494, 0.361, 23.375], [0.462, 0.363, 21.981], [1.576, 5.614, 22.271], [3.236, 7.335, 19.68], [5.388, 2.112, 23.801], [6.829, 9.112, 22.274], [8.528, 0.286, 19.68], [5.715, 7.362, 21.984], [9.491, 3.862, 23.378], [8.197, 9.115, 23.75], [8.483, 7.426, 19.599], [2.989, 3.863, 21.79], [10.638, 5.613, 23.799], [6.681, 10.01, 14.102], [3.421, 7.506, 16.081], [8.916, 3.701, 14.761], [1.302, 4.038, 15.067], [8.507, 8.511, 14.908], [7.094, 5.662, 20.116], [10.61, 5.697, 16.294], [0.012, 9.112, 14.099], [2.92, 0.708, 15.971], [1.854, 9.085, 20.048], [8.164, 6.201, 15.539], [9.886, 0.359, 18.023], [8.549, 1.984, 16.478], [10.378, 4.694, 11.177], [5.687, 5.159, 16.261], [1.682, 0.485, 13.674], [5.173, 9.278, 16.194], [5.527, 7.998, 12.92], [9.593, 5.627, 19.738]]}, "run_times": ["melt and quench of 2 cells with the learned potential PET-MAD, 64 runs (163 atoms): 2,123 to 6,211 s each on 4 vCPUs (AMD EPYC, Intel Xeon).", "r²SCAN relaxation, 128 runs (163 atoms): 343 to 2,501 s each on 16 vCPUs (AMD EPYC, Intel Xeon).", "HSE06 single point, 4 runs (163 atoms): 776 to 2,224 s each on 16 vCPUs (AMD EPYC, Intel Xeon)."]}